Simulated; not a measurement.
{"formula": "K5(CN2)3", "space_group": "Im-3m", "property": "magnetic ground state among collinear orders", "method": {"name": "r²SCAN", "program": "dft", "known_error": "On metals with no moment on V to Ni or in an f shell in our tests, it told rightly whether a magnet has a net moment or is an antiferromagnet in 4 of 7, gave moments to 7 of 18 that have no magnetic order, and made weak magnets' moments several times too large. Its competing phases and elements may have used one too. Put on one zero, their energies agreed within 0.13 meV per atom in nine of ten, but about one magnetic run in fifty ended in another state."}, "notes": ["The moments are spins alone, and a site's is that within a sphere whose radius is about 0.4 of its atom's shortest bond.", "Without a U, r²SCAN can turn an insulating salt or complex with moments into a metal."], "caution": "Some of these results are doubtful; see the notes after them.", "values": {"magnetic_order": "ferromagnetic", "kind_of_order_is_decided_in_this_method": false, "net_moment_μB_per_formula_unit": 1.0, "magnetisation_T": 0.046, "site_moments_μB": {"N": 0.07}, "spin_polarisation_at_fermi_level_percent": -100, "whole_band_gap_of_the_insulating_spin_eV": 4.04, "list_of_orders": [{"order": "parallel spins", "energy_meV_per_magnetic_atom": 0}, {"order": "no moments", "energy_meV_per_magnetic_atom": 10.4}]}, "structure": {"cell": {"a": 7.958}, "sites": [["K", "2a", 0, 0, 0], ["K", "8c", 0.25, 0.25, 0.25], ["C", "6b", 0, 0.5, 0.5], ["N", "12e", 0.3451, 0, 0]], "relaxed_in": "r²SCAN", "starting_structure": "a calculated one from the Materials Project"}, "ground_state": {"method": "r²SCAN", "program": "dft", "energy_above_hull_meV_per_atom": 67}, "notes_on_the_results": {"notes": ["By their coarse meshes of k-points, the list's energies can be several meV off.", "The polarisation is averaged over about 0.1 eV, and is negative since it favours the minority spin.", "The magnetic order is undecided, since no order with opposed spins was tried. The values are for parallel spins. DFT often gives a metal weak moments that the real one lacks, so this one's may not be real.", "This is the lowest state found from two collinear starts. The list's distances and energies, per N, are from rougher runs with fewer k-points, on the structure relaxed from parallel spins. With the full k-points, and relaxed only where that promised a gain, the best other state lies 10.9 meV per N higher.", "It is a half-metal, with its gap in the majority spin."]}}